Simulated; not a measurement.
{"property": "binding of a point defect to a dislocation", "host": "Si", "host_structure": "diamond-cubic", "dislocation": "Frank partial of interstitial type", "burgers_vector": "1/3⟨111⟩, 3.14 Å long", "line": "⟨110⟩", "fault_plane": "{111}", "form": "5/7 ring, with every atom fourfold (rings as seen along the line)", "defect": "interstitial B", "series": ["Interstitials at the Frank partial of interstitial type in Si, by defect", "Interstitial B at the dislocations of Si, by dislocation", "Interstitial B at the Frank partial of interstitial type in diamond-cubic elements, by host"], "definition": "The defect's energy in the perfect crystal less that at its best place found at the core, each over the same cell without it, so that a positive value means attraction. The defect is defined by the atoms added and removed, and may take any shape. The main value has the Fermi level at the middle of each method's own gap, and on each side the charge that HSE06 makes stable there, among those found. The cores' own bands keep their filling.", "cell": "A periodic cell of 624 atoms, 15.4 Å long along the line, has two straight dislocations of opposite sign, joined by a ribbon of extrinsic stacking fault. Each lies 19 Å from the nearest other, and the cell was strained to cancel its mean stress, except along the line. One dislocation takes the defect.", "method": "Plane-wave PAW DFT in our DFT code, at 0 K, with no vibrations or spin–orbit coupling. Every run has a cutoff of 330 eV (the middle of its fade, and below the program's default for many elements) and Gaussian smearing of 0.01 eV. r²SCAN relaxed the structures, at its own lattice. The values in HSE06 and a dielectric-dependent r²SCAN hybrid (8.5% exact exchange, which is 1/ε∞ in r²SCAN) are single points on those. Each supercell's energy follows our DFT code's search for lower electronic states, magnetic ones included. The reference is a perfect supercell of 576 atoms with the same length along the line. Forces are under 0.02 eV/Å, at the k-point (¼, ¼, ¼). Charged cells have Kumagai and Oba's correction, with r²SCAN's static permittivity (a mean of 11.7), and the two cells are aligned by the potential at the atoms farthest from the cores. A charge counts only where our own test finds its carriers bound to the defect, and not spread through the cell or along a core. A carrier that only a hybrid's own relaxation would trap is missed.", "search": "At the core the learned potential PET-MAD made 96 relaxations, from unlike hollows and other places and from random leaps. At each charge of the main search another learned potential relaxed 76 starts. In 160 more in all, the interstitial had changed places with a near atom. DFT relaxed 15 structures: the lowest of those, and at other charges its own lowest. The perfect crystal was searched likewise, with 15 in DFT.", "known_errors": "This kind of calculation missed its small check against measurements. In Si, r²SCAN binds neutral O 44% and neutral B 90% more strongly than measured, and neutral Au 53% more weakly, though measurements average over sites. A weaker check of sites, mostly against images of nitride alloys, passed with 9 of 10: in eight cases in GaN, AlN and diamond (four from one experiment) r²SCAN puts the solute on the observed side of the core, as its size alone would, and in GaN it picks the dislocation that gathers more Al, but not the one that gathers more Mg. Binding energies in other hosts, and the charge levels, are unchecked. In 15 repeats, a cell with 1.8 times the atoms changed r²SCAN's binding by 0.025 eV (3%) on average, and by up to 0.08 eV (20%) for a charged dopant in GaAs. In 5, a longer line changed it by 0.016 eV (1%) on average. In 29 random cases, two searches from different seeds, one twice as wide and neither with exchanges of atoms, gave main values within 0.05 eV in 25. For a vacancy and an interstitial in SiC they differed by 0.6 and 0.7 eV (19 and 66%). In 6 cases the energy at some charge differed by over 0.1 eV, so the other charges and the levels are less sure. On 67 bindings in 14 semiconductors, r²SCAN in VASP differed by 0.024 eV (2%) on average, and at most by 0.18 eV (43%), for Cu in InP. That leaves out five in which VASP ended in another spin state, and those in which it gave no value. In 58 tests of r²SCAN, PBEsol and RPBE on small cells, these settings gave forces within 0.5% of those at 600 eV with the default cores.", "charge": {"at_the_core": -1, "in_the_perfect_crystal": 1}, "binding_energy_eV": {"r²SCAN": 2.24, "HSE06": 2.2, "dielectric-dependent r²SCAN hybrid": 2.32}, "agreement": "All find attraction. They span 0.12 eV, or 5% of their mean size.", "by_charge": {"+3": {"r²SCAN at the core": "leaves holes in a band", "r²SCAN in the perfect crystal": "leaves holes in a band"}, "+1": {"r²SCAN at the core": "4 Si at 1.90–1.99 Å, 0.0 μB", "r²SCAN in the perfect crystal": "5 Si at 2.02–2.25 Å, 0.0 μB", "binding_eV": {"r²SCAN": 1.91, "HSE06": 1.91}}, "0": {"r²SCAN at the core": "4 Si at 1.93–1.98 Å, 1.0 μB", "r²SCAN in the perfect crystal": "4 Si at 1.98–2.13 Å, 1.0 μB", "binding_eV": {"r²SCAN": 2.42, "HSE06": 2.45}}, "−1": {"r²SCAN at the core": "4 Si at 1.98–2.02 Å, 0.0 μB", "r²SCAN in the perfect crystal": "4 Si at 1.94–2.09 Å, 0.0 μB", "binding_eV": {"r²SCAN": 2.74, "HSE06": 2.83}}, "−3": {"r²SCAN at the core": "not calculated", "r²SCAN in the perfect crystal": "leaves electrons in a band"}}, "charge_levels": {"about": "Transitions between the charges that count, in eV above the perfect crystal's valence edge, so with no shallow, hydrogen-like ones. HSE06 has only the charges that r²SCAN makes stable, or nearly so, in or near its gap, at the core or in the crystal. The core's are given only within the window in which the clean core stays neutral, as judged by the clean array's bands and by opening a bond to trap two carriers.", "r²SCAN": {"crystal's_gap": 0.77, "in_the_perfect_crystal": {"+1/−1": 0.64}, "window": [0.16, 0.42], "at_the_core": {"0/−1": 0.26}, "binding_eV_with_the_Fermi_level_at_the_window's_ends": [1.91, 2.31]}, "HSE06": {"crystal's_gap": 1.15, "in_the_perfect_crystal": {"+1/−1": 0.89}, "window": [0.19, 0.8], "at_the_core": {"+1/−1": 0.43}, "binding_eV_with_the_Fermi_level_at_the_window's_ends": [1.91, 2.64]}}, "by_place": {"about": "r²SCAN's binding at each unlike place that it relaxed, with the charge +1 there and in the perfect crystal.", "columns": ["x from the core's middle (Å)", "y", "the clean site's volume (% over the crystal's)", "nearest atoms", "binding (eV)"], "rows": [[0.9, 1.2, -4.4, "4 Si at 1.90–1.99 Å", 1.91], [-1.8, -0.8, 2.5, "4 Si at 1.92–2.05 Å", 1.88], [-1.1, -0.1, 0.8, "4 Si at 1.98–2.02 Å", 1.8], [3.1, -1.5, -5.6, "4 Si at 1.99–2.02 Å", 0.94]]}, "structures_in_r²SCAN": {"about": "Of the main states. Atoms are given in Å from the guest, with z along the line, and at the core y normal to {111}. The crystal's nearest neighbours are 2.36 Å apart. An interstitial's clean site is the six nearest atoms of the clean cell. A Löwdin charge depends on its basis, and suits only a comparison of the two places.", "clean_core": {"period_ang": 3.85, "in_7.70_ang_of_line": {"rings_of_3_4_5_or_7_atoms": {"5": 4, "7": 6}, "atoms_without_their_four_usual_neighbours": {}}, "shortest_and_longest_bonds_ang": {"Si–Si": [2.26, 2.54]}, "least_and_greatest_bond_angle_deg": [86, 133]}, "at_the_core": {"ang_from_the_core's_middle": 1.1, "side": "away from the extra half-plane (stretched)", "clean_site's_Voronoi_volume_percent_over_the_crystal's": 0.8, "electron's_potential_energy_at_the_clean_site_over_the_far_atoms'_eV": -0.11, "nearest_atoms": "4 Si at 1.98–2.02 Å", "host_atoms_that_moved_over_0.3_bonds": 0, "Lowdin_charge_e": -0.85, "moment_added_to_the_cell_muB": 0.0, "charge_correction_eV": 0.06, "atoms": ["B 0.00 0.00 0.00", "Si -0.37 -1.17 1.55", "Si 0.97 -0.60 -1.62", "Si -1.73 0.21 -1.02", "Si 1.48 1.05 0.89", "Si 1.45 -0.33 2.77", "Si -0.95 -1.17 -2.82", "Si -1.77 2.63 -1.09", "Si -1.72 -0.05 3.14", "Si 2.86 -1.99 -1.30", "Si 1.64 0.95 -3.25", "Si -0.65 -3.55 1.14", "Si 1.55 3.37 0.91", "Si 3.79 0.80 0.60", "Si 0.36 3.84 -1.06", "Si -3.95 -0.75 -0.80", "Si -1.70 2.48 2.88"]}, "in_the_perfect_crystal": {"nearest_atoms": "5 Si at 2.02–2.25 Å", "host_atoms_that_moved_over_0.3_bonds": 1, "Lowdin_charge_e": -0.68, "moment_added_to_the_cell_muB": 0.0, "charge_correction_eV": 0.07, "atoms": ["B 0.00 0.00 0.00", "Si 0.00 -2.02 0.00", "Si 0.00 2.10 0.00", "Si -2.13 -0.69 0.00", "Si 1.07 -0.70 1.85", "Si 1.07 -0.69 -1.85", "Si -1.09 3.04 1.89", "Si -1.09 3.04 -1.90", "Si 2.19 3.04 0.00", "Si -3.32 -0.03 1.94", "Si 3.34 -0.03 1.90", "Si -3.32 -0.03 -1.94", "Si 3.34 -0.03 -1.90", "Si -0.02 -0.03 3.85", "Si -0.02 -0.03 -3.85", "Si 1.12 -3.16 1.94", "Si 1.12 -3.16 -1.94", "Si -2.24 -3.16 0.00"]}}, "run_times": ["r²SCAN relaxation of the host alone in the dipole's cell, with a search for lower electronic states, in our DFT code (624 atoms): 403 s on 32 vCPUs (AMD EPYC).", "a search of a defect's sites and shapes, with the learned potential PET-MAD, 2 runs (576 to 624 atoms): 284 to 474 s each on 16 vCPUs (AMD EPYC, Intel Xeon).", "r²SCAN relaxation of the defect in the dipole's cell, with a search for lower electronic states, in our DFT code, 15 runs (625 atoms): 541 to 2,222 s each on 32 vCPUs (AMD EPYC).", "relaxations with a learned potential, and not DFT, 15 runs (577 to 625 atoms): 8 to 38 s each on one shared H100.", "r²SCAN relaxation of the host after the guest has left, in the dipole's cell, with a search for lower electronic states, in our DFT code, 3 runs (624 atoms): 29 to 31 s each on one H100.", "r²SCAN relaxation of the host after the guest has left, in the dipole's cell, with a search for lower electronic states, in our DFT code, 2 runs (624 atoms): 693 to 720 s each on 32 vCPUs (AMD EPYC).", "HSE06 single point of the defect in the dipole's cell, with a search for lower electronic states, in our DFT code, 2 runs (625 atoms): 56 to 57 s each on one H100.", "HSE06 single point of the host alone in the dipole's cell, with a search for lower electronic states, in our DFT code (624 atoms): 51 s on one H200.", "HSE06 single point of the defect in the dipole's cell, with a search for lower electronic states, in our DFT code (625 atoms): 51 s on one H200.", "r²SCAN relaxation of carriers that the clean core traps, in the dipole's cell, with a search for lower electronic states, in our DFT code, 2 runs (624 atoms): 420 to 443 s each on 32 vCPUs (AMD EPYC).", "dielectric-dependent r²SCAN hybrid single point of the defect in the dipole's cell, with a search for lower electronic states, in our DFT code (625 atoms): 71 s on one H100.", "dielectric-dependent r²SCAN hybrid single point of the host alone in the dipole's cell, with a search for lower electronic states, in our DFT code (624 atoms): 70 s on one H100.", "r²SCAN relaxation of the host alone in the perfect supercell, with a search for lower electronic states, in our DFT code (576 atoms): 321 s on 32 vCPUs (AMD EPYC).", "r²SCAN relaxation of the defect in the perfect supercell, with a search for lower electronic states, in our DFT code, 14 runs (577 atoms): 323 to 1,119 s each on 32 vCPUs (AMD EPYC).", "r²SCAN relaxation of the defect in the perfect supercell, with a search for lower electronic states, in our DFT code (577 atoms): 64 s on one H100.", "HSE06 single point of the defect in the perfect supercell, with a search for lower electronic states, in our DFT code (577 atoms): 44 s on one H200.", "HSE06 single point of the host alone in the perfect supercell, with a search for lower electronic states, in our DFT code (576 atoms): 47 s on one H100.", "HSE06 single point of the defect in the perfect supercell, with a search for lower electronic states, in our DFT code, 2 runs (577 atoms): 51 to 52 s each on one H100.", "dielectric-dependent r²SCAN hybrid single point of the defect in the perfect supercell, with a search for lower electronic states, in our DFT code (577 atoms): 55 s on one H200.", "dielectric-dependent r²SCAN hybrid single point of the host alone in the perfect supercell, with a search for lower electronic states, in our DFT code (576 atoms): 56 s on one H200."]}